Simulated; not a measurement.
{"formula": "TlCuScF6", "space_group": "C2", "property": "electric field gradients and quadrupole couplings", "method": {"name": "r²SCAN+U (U = 3 eV on Cu)", "program": "dft", "known_error": "In our tests on 74 crystals, none a known magnet or with a U, 83 quadrupole couplings lay typically 10% from the measured ones, but small ones can be far off, and in four salts with nearly degenerate d orbitals Fe's Mössbauer splittings were mostly 1.6 to 3 times too large."}, "notes": ["The gradients are for atoms at rest. Vzz is the tensor's principal value of largest size. A coupling is the size of eQVzz/h, for the isotope's tabulated quadrupole moment Q (Stone, IAEA, INDC(NDS)-0833, 2021). A site's number counts its element's sites in the structure's order.", "Spin–orbit coupling is left out, which can move the gradients at and beside Tl. In our tests it moved some heavy elements' by next to nothing, and Bi's in Bi₂Se₃ by over half.", "We haven't compared a gradient at Tl with measurement, so the known error doesn't cover it.", "The gradients are those of the magnetic state, whose order, uneven filling of the orbitals or slight distortion can give a site a gradient or an asymmetry that the structure's symmetry forbids. Where it makes a site's atoms differ, the largest is given. An NQR line leaves out the hyperfine field of that order, which would split it.", "The remaining notes are on the crystal's structure and ground state.", "In our tests on five chlorides and bromides, the gap in r²SCAN with a U was up to 1.5 eV too narrow. We have tested no fluoride, whose gap may be several eV too narrow.", "r²SCAN+U can choose the wrong magnetic order, or give one to a crystal that really has none.", "Where Cu is beyond divalent, the gap and the moments can be false: r²SCAN with a U gave both to LaCuO₃, whose films are paramagnetic metals (Wang et al., arXiv:2504.07369, 2025)."], "caution": "The crystal's structure or ground state is in some doubt; see the notes after the results.", "structure": {"cell": {"a": 5.59, "b": 9.225, "c": 5.98, "beta": 91.75}, "sites": [["Tl", "2a", 0, 0, 0], ["Cu", "2b", 0, 0.3297, 0.5], ["Sc", "2b", 0, 0.6667, 0.5], ["F", "4c", 0.1195, 0.4883, 0.6811], ["F", "4c", 0.1681, 0.7997, 0.709], ["F", "4c", 0.1865, 0.1864, 0.6654]], "relaxed_in": "r²SCAN+U (U = 3 eV on Cu)", "starting_structure": "a calculated one from the Alexandria database"}, "values": {"sites": {"Tl": {"Vzz_1e21_V_per_m2": -5.1, "asymmetry": 0.63}, "Cu": {"Vzz_1e21_V_per_m2": -25.0, "asymmetry": 0.05, "Vzz_axis": "at 86° to its shortest bond (to F)", "isotope": "63Cu", "quadrupole_coupling_size_MHz": 133, "highest_NQR_line_MHz": 66.5}, "Sc": {"Vzz_1e21_V_per_m2": 1.96, "asymmetry": 0.7, "isotope": "45Sc", "quadrupole_coupling_size_MHz": 10.4, "highest_NQR_line_MHz": 2.12}, "F1": {"Vzz_1e21_V_per_m2": 6.33, "asymmetry": 0.56}, "F2": {"Vzz_1e21_V_per_m2": -2.28, "asymmetry": 0.32}, "F3": {"Vzz_1e21_V_per_m2": 6.73, "asymmetry": 0.68}}}, "ground_state": {"method": "r²SCAN+U", "program": "dft", "energy_above_hull_meV_per_atom": 52, "magnetic_order": "ferromagnetic", "kind_of_order_is_decided_in_this_method": false}, "notes_on_the_results": {"notes": ["By Löwdin's projections, Cu's d orbitals hold 9.16 electrons, and dxy + dx²−y² − (dxz + dyz)/2 − dz² is −0.79, with z along the axis of Vzz. These counts move charge from anions to cations, so they compare only between sites with like neighbours, and to about 0.03 electron. A positive imbalance makes Vzz more positive, but uneven p orbitals, which aren't counted, often outweigh it.", "The remaining notes are on the crystal's structure and ground state.", "The magnetic order is undecided, since the lowest states are too close to rank with confidence.", "The electrons with a U may settle in several states, and this is the lowest that a search found in this cell."]}, "run_times": {"this_property": ["r²SCAN+U single point with electric field gradients (9 atoms, 240 k-points, spin-polarised): 32 s on 16 vCPUs (Intel Xeon).", "r²SCAN+U single point (9 atoms, 240 k-points, spin-polarised): 26 s on 16 vCPUs (Intel Xeon).", "Together these used 15 vCPU-minutes."]}}